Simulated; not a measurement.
{"formula": "Cs4BeSb2", "space_group": "R-3m", "property": "spin–orbit splittings at the band edges", "method": {"name": "r²SCAN with spin–orbit coupling", "program": "dft", "known_error": "In our tests on 11 semiconductors with no atom heavier than tellurium, r²SCAN's split-off energies were typically 5% under the measured ones (in Carrier and Wei, arXiv:cond-mat/0403409), while its gaps are usually too narrow, and its spin splittings have had only one test against measurement (Sakano et al., arXiv:1205.3005)."}, "notes": ["The bands, and so the gap, were made self-consistent with spin–orbit coupling, with no atom moved.", "The crystal has an inversion, which with time reversal keeps every level twofold, so no band's spins are split.", "Coordinates of k are in the reciprocal axes of the conventional cell.", "The remaining notes are on the crystal's structure and ground state.", "The gap in r²SCAN+rVV10 is typically 20 to 30% too narrow, by our tests."], "structure": {"cell": {"a": 6.381, "c": 29.256}, "sites": [["Cs", "6c", 0, 0, 0.2077], ["Cs", "6c", 0, 0, 0.3634], ["Be", "3a", 0, 0, 0], ["Sb", "6c", 0, 0, 0.0775]], "relaxed_in": "r²SCAN+rVV10", "starting_structure": "a calculated one, made by putting other elements into a structure from the Materials Project or the Crystallography Open Database and relaxing it with the learned potential PET-OMat"}, "values": {"r²SCAN_gap_without_the_coupling_eV": 1.52, "r²SCAN_gap_with_the_coupling_eV": 1.49, "valence_top_at": "zone-boundary point k = (0.5, 0, 0.5)", "conduction_bottom_at": "Γ", "valence_spin_splitting_meV": 0, "valence_spin_splitting_coefficient_α_eV_Å": 0, "conduction_spin_splitting_meV": 0, "conduction_spin_splitting_coefficient_α_eV_Å": 0}, "ground_state": {"method": "r²SCAN+rVV10", "program": "dft", "energy_above_hull_meV_per_atom": 4, "magnetic_order": "none"}, "notes_on_the_results": {"notes": ["Without the coupling, neither edge is a threefold level that lies clear of the other bands, so no split-off energy is given."]}, "run_times": {"this_property": ["r²SCAN single point, 2 runs (7 atoms): 5 s (36 k-points) and 10 s (108 k-points) on 4 vCPUs (Intel Xeon).", "r²SCAN single point with band energies, 2 runs (7 atoms, 36 k-points): 9 s (bands at 19 k-points) and 12 s (bands at 40 k-points) on 4 vCPUs (Intel Xeon).", "r²SCAN+SOC single point with band energies (7 atoms, 36 k-points, with a search for the band edges over many further k-points): 9 s on 16 vCPUs (Intel Xeon).", "Together these used 4.8 vCPU-minutes."]}}